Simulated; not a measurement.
{"formula": "Cs2BaUSe4", "space_group": "P2/m", "property": "refractive index and optical absorption", "method": {"name": "r²SCAN+rVV10 by independent particles, moved to HSE06's gap, without excitons, local fields, phonons or spin–orbit coupling", "program": "dft", "known_error": "We have no test on magnets, and in our tests on 54 other crystals with direct gaps over 1.2 eV, it missed the refractive index measured below the gap by 3% on average."}, "notes": ["Spin–orbit coupling, which is left out, splits a partly filled f shell, and may change the gap and this spectrum markedly.", "The onsets share the error of HSE06's gap. We have no test on such magnets, and in our tests on four magnetic dioxides of actinides HSE06 missed the measured gap by 0.3 eV on average.", "Coordinates of k are in the reciprocal axes of the conventional cell.", "The remaining notes are on the crystal's structure and ground state.", "A partly filled 5f shell has several states in r²SCAN, and a calculation can end in one that is up to 0.1 eV per atom above the lowest, with another gap and another ranking of the magnetic orders.", "The ground state's moments on uranium are the spins alone, without the orbital moments that spin–orbit coupling brings. The real moments on uranium, and their order, may be quite different, or they may vanish.", "r²SCAN puts the filled 5f levels of uranium too high and the empty ones too low, so the real gap may be much wider than r²SCAN's.", "r²SCAN+rVV10 can choose the wrong magnetic order, or give one to a crystal that really has none."], "caution": "Some of these results are doubtful; see the notes after them.", "values": {"refractive_index_at_long_wavelengths": 2.11, "electronic_permittivity": 4.47, "refractive_index_at_589_nm": 2.22, "refractive_index_at_589_nm_by_polarisation": {"at 33° from c": 2.11, "at 16° from a": 2.26, "along b": 2.28}, "birefringence_at_long_wavelengths": 0.115, "birefringence_at_589_nm": 0.163, "abbe_number": null, "onset_of_direct_absorption_at_1_per_μm_eV": 2.58, "onset_above_band_gap_eV": 0.33, "onset_of_direct_absorption_at_10_per_μm_eV": 3.29, "direct_absorption_at_589_nm_per_μm": 0, "efficiency_of_an_ideal_solar_cell_0.5_μm_thick_by_direct_absorption_percent": 8.4}, "structure": {"cell": {"a": 7.911, "b": 4.467, "c": 8.66, "beta": 107.17}, "sites": [["Cs", "1a", 0, 0, 0], ["Cs", "1e", 0.5, 0.5, 0], ["Ba", "1f", 0, 0.5, 0.5], ["U", "1g", 0.5, 0, 0.5], ["Se", "2m", 0.2726, 0, 0.6945], ["Se", "2n", 0.2969, 0.5, 0.3114]], "relaxed_in": "r²SCAN+rVV10", "starting_structure": "a calculated one from the Alexandria database"}, "ground_state": {"method": "r²SCAN+rVV10", "program": "dft", "energy_above_hull_meV_per_atom": 0, "magnetic_order": "ferromagnetic", "kind_of_order_is_decided_in_this_method": false}, "notes_on_the_results": {"notes": ["Every transition is moved up by 1.65 eV, which makes the least direct gap 2.45 eV, as in HSE06. The band gap in HSE06 is 2.25 eV, and without phonons nothing is absorbed between the two.", "The transition across r²SCAN+rVV10's least direct gap, at a point near k = (0.43, 0, −0.2), is forbidden or nearly so: its Kane energy 2|p|²/m is under 0.01 eV. The first transition at that point whose mean Kane energy is 1 eV or more lies 2.65 eV higher.", "Some polarisation reaches 1 per μm at 2.54 eV, and at 3.50 eV all of them do, a spread of 0.95 eV. The first polarisation lies along b and the last at 8° from c, 90° apart. In between, the strongest absorption falls back to 0.93 per μm, at 2.96 eV.", "Up to 9 eV, the mean ε₂, smoothed by 0.1 eV, has peaks of 1.3 at 3.4 eV, 4.7 at 6.0 eV and 6.5 at 8.6 eV.", "The mean index rises by 0.1309 from 656 to 486 nm, for an Abbe number of 9.3, which doesn't count, since the crystal absorbs at or near those wavelengths.", "Sunlight (AM1.5G) offers 9.8 mA/cm² above the band gap of 2.25 eV, of which a film 500 nm thick on a mirror, with no reflection at its front, absorbs 4.8 by direct transitions. With only the radiative loss of a perfect absorber with that gap, a film's efficiency would be 8.4%. That is as uncertain as the absorption near the edge.", "The shift exceeds the gap that it corrects, so the strength of the absorption near the edge is uncertain. Where that absorption is strong, the index is uncertain too, even at long wavelengths. In a magnet one shift for all transitions is crude, and those within an ion's own shell, which colour many such crystals, are missing. With uranium, spin–orbit coupling could lower the edge by anything from almost nothing to about 1.2 eV, and no value from this spectrum is corrected for that. If p, d or f levels of uranium form a band edge, spin–orbit coupling mixes them, which can brighten a weak or forbidden transition, though not one that parity forbids, and can shrink the spread between polarisations. r²SCAN+rVV10 misplaces the f levels of uranium, so the transitions from or to them are unreliable.", "The remaining notes are on the crystal's structure and ground state.", "The magnetic order is undecided, since the lowest states are too close to rank with confidence."]}, "run_times": {"this_property": ["HSE06 single point with band energies, 2 runs (8 atoms, 45 k-points, bands at 9 k-points, spin-polarised): 5.8 to 17 min each on 16 vCPUs.", "PBEsol+U single point, 2 runs (8 atoms, 12 k-points, spin-polarised): 17 to 95 s each on 4 vCPUs (Intel Xeon).", "PBEsol+U search for the lowest filling of the orbitals (8 atoms, 12 k-points, spin-polarised, light settings): 4.2 min on 4 vCPUs (Intel Xeon).", "r²SCAN+rVV10 single point with independent-particle optics, 2 runs (8 atoms, 140 k-points, spin-polarised): 4.2 min (1 k-point for the optics, 32 empty bands) and 14 min (67 empty bands, k·p interpolation between the k-points) on 16 vCPUs (Intel Xeon).", "Together these used 11 vCPU-hours."]}}